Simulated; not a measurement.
{"formula": "LiCaVO4", "space_group": "Cmcm", "property": "relaxed structure and formation energy", "method": {"name": "r²SCAN", "program": "dft", "known_error": "On oxides and halides in our tests, it missed measured formation enthalpies by 0.07 eV per atom and volumes by 1% on average. Its competing phases and elements may have used any of our builds. Put on one zero, their energies agreed within 0.13 meV per atom in nine of ten, but about one magnetic run in fifty ended in another state."}, "notes": ["A learned potential took the relaxation's first steps, and DFT finished it. No distortion of lower symmetry was looked for, except any that an order of spins or orbitals brings, so the crystal may be unstable against one.", "The hull is built from a list of measured and predicted phases of these elements, in the same method. Most of those were relaxed by a learned potential and then loosely by DFT, which in a few left the potential's cell as it was.", "In our tests the cohesive energies of 22 transition metals missed by 0.4 eV per atom on average, and a compound carries its elements' errors in proportion.", "A label such as O1 counts that element's sites, in the structure's order.", "The formation energy is relative to bcc Li, fcc Ca, bcc V and O₂ molecules.", "In a chromate or an alkali metal's vanadate, the gap in r²SCAN can be too wide, as four were by 15 to 23% in our tests."], "structure": {"cell": {"a": 5.996, "b": 9.018, "c": 6.597}, "sites": [["Li", "4c", 0, 0.3443, 0.25], ["Ca", "4a", 0, 0, 0], ["V", "4c", 0, 0.638, 0.25], ["O", "8f", 0, 0.2584, 0.536], ["O", "8g", 0.2268, 0.5182, 0.25]], "relaxed_in": "r²SCAN", "before_relaxation": {"source": "a calculated one, made by putting other elements into a structure from the Materials Project or the Crystallography Open Database and relaxing it with the learned potential PET-OMat", "space_group": "Cmcm", "cell": {"a": 6.062, "b": 9.175, "c": 6.676}, "sites": [["Li", "4c", 0, 0.3458, 0.25], ["Ca", "4a", 0, 0, 0], ["V", "4c", 0, 0.639, 0.25], ["O", "8f", 0, 0.2571, 0.5345], ["O", "8g", 0.2283, 0.5184, 0.25]]}}, "values": {"formation_energy_eV_per_atom": -2.875, "energy_above_hull_meV_per_atom": 19, "cohesive_energy_eV_per_atom": 5.69, "band_gap_eV": 3.98, "gap_is_direct": false, "least_direct_gap_eV": 4.03, "density_g_per_cm3": 3.02, "volume_Å3_per_atom": 12.74, "magnetic_order": "none", "dimensions_of_bonding": 3, "is_polar": false, "nearest_neighbours_Å": {"V–O": 1.69, "Li–O": 2.04, "Ca–O": 2.33}, "neighbours": {"Li": "4 O (2 at 2.04 and 2 at 2.08 Å) [LiO₄, with angles of 82, 107 and 135°]", "Ca": "6 O (4 at 2.33 and 2 at 2.34 Å) [CaO₆ octahedron]", "V": "4 O (2 at 1.69 and 2 at 1.74 Å) [VO₄ tetrahedron, angles 103 to 113°]", "O1": "1 V at 1.69 Å, 1 Li at 2.04 Å and 1 Ca at 2.34 Å", "O2": "1 V at 1.74 Å, 1 Li at 2.08 Å and 2 Ca at 2.33 Å"}, "shortest_distances_of_other_pairs_Å": {"Li–V": 2.65, "Ca–Ca": 3.3, "Li–Ca": 3.52, "Ca–V": 3.64}, "lowest_mixture_of_other_formulas": [{"formula": "Ca10V6O25", "space_group": "P-6", "share_of_atoms": 0.488, "formation_energy_eV_per_atom": -3.093, "structure_is_from": "the Materials Project"}, {"formula": "Li3VO4", "space_group": "Pmn2_1", "share_of_atoms": 0.381, "formation_energy_eV_per_atom": -2.554, "structure_is_from": "the Materials Project"}, {"formula": "Ca2V2O7", "space_group": "P-1", "share_of_atoms": 0.131, "formation_energy_eV_per_atom": -3.016, "structure_is_from": "the Materials Project"}], "energy_above_that_mixture_meV_per_atom": 2}, "notes_on_the_results": {"notes": ["Through its 4 O, Li shares an edge with 1 V, and corners with 6 Ca and 2 V. Through its 6 O, Ca shares edges with 2 Ca, and corners with 6 Li and 6 V. Through its 4 O, V shares an edge with 1 Li, and corners with 2 Li and 6 Ca.", "The crystal lies 19 meV per atom above another structure of this formula, one from our own calculations in space group P2_1/c. That structure has a formation energy of −2.895 eV per atom and 13.0 Å³ per atom, and is listed with 28 atoms in its primitive cell. On its own mesh of k-points, that structure's gap is 4.2 eV in r²SCAN.", "No moments survive from a start with parallel spins.", "The band gap is indirect, from the zone-boundary point k = (0, 0, 0.5) to Γ. The least direct gap lies at a point near k = (0, 0, 0.25). Here k is in the reciprocal axes of the conventional cell."]}, "run_times": {"relaxation_and_ground_state": ["The learned potential PET-OMat, first guess at the structure, which DFT may not use (14 atoms): 7 s on 4 vCPUs (Intel Xeon).", "r²SCAN single point, 2 runs (14 atoms): 17 s (48 k-points, spin-polarised) and 20 s (240 k-points) on 4 vCPUs (Intel Xeon).", "r²SCAN relaxation (14 atoms, 48 k-points, 6 steps): 15 s on 4 vCPUs (AMD EPYC).", "r²SCAN single point with band energies, 2 runs (14 atoms, 48 k-points): 11 s (bands at 22 k-points) and 28 s (bands at 76 k-points) on 4 vCPUs.", "Together these used 6.5 vCPU-minutes."]}}